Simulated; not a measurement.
{"formula": "RbCa2Br5", "space_group": "Immm", "property": "relaxed structure and formation energy", "method": {"name": "r²SCAN+rVV10", "program": "dft"}, "notes": ["A learned potential took the relaxation's first steps, and DFT finished it. No distortion of lower symmetry was looked for, except any that an order of spins or orbitals brings, so the crystal may be unstable against one.", "The hull is built from a list of measured and predicted phases of these elements, in the same method. Most of those were relaxed by a learned potential and then loosely by DFT, which in a few left the potential's cell as it was.", "A label such as Br1 counts that element's sites, in the structure's order.", "The formation energy is relative to bcc Rb, fcc Ca and solid Br₂.", "Our list of phases has no other structure of this formula, so none was compared.", "The gap of a halide in r²SCAN+rVV10 is typically 25 to 35% too narrow, by our tests."], "structure": {"cell": {"a": 4.389, "b": 7.396, "c": 15.373}, "sites": [["Rb", "2a", 0, 0, 0], ["Ca", "4j", 0.5, 0, 0.3149], ["Br", "2d", 0.5, 0, 0.5], ["Br", "8l", 0, 0.2623, 0.3453]], "relaxed_in": "r²SCAN+rVV10", "before_relaxation": {"source": "a calculated one from the Alexandria database", "space_group": "Immm", "cell": {"a": 4.517, "b": 7.483, "c": 15.69}, "sites": [["Rb", "2a", 0, 0, 0], ["Ca", "4j", 0.5, 0, 0.3155], ["Br", "2d", 0.5, 0, 0.5], ["Br", "8l", 0, 0.2598, 0.3428]]}}, "values": {"formation_energy_eV_per_atom": -2.217, "energy_above_hull_meV_per_atom": 32, "cohesive_energy_eV_per_atom": 3.8, "band_gap_eV": 4.45, "gap_is_direct": false, "least_direct_gap_eV": 4.48, "density_g_per_cm3": 3.76, "volume_Å3_per_atom": 31.19, "magnetic_order": "none", "dimensions_of_bonding": 3, "is_polar": false, "nearest_neighbours_Å": {"Ca–Br": 2.85, "Rb–Br": 3.68}, "neighbours": {"Rb": "10 Br (8 at 3.68 and 2 at 3.70 Å)", "Ca": "7 Br (1 at 2.85, 4 at 2.97 and 2 at 3.03 Å)", "Br1": "2 Ca at 2.85 Å (180° apart) and 2 Rb at 3.70 Å", "Br2": "3 Ca (2 at 2.97 and 1 at 3.03 Å) and 2 Rb at 3.68 Å"}, "lowest_mixture_of_other_formulas": [{"formula": "RbCaBr3", "space_group": "Cmcm", "share_of_atoms": 0.625, "formation_energy_eV_per_atom": -2.219, "structure_is_by_analogy": true}, {"formula": "CaBr2", "space_group": "R-3m", "share_of_atoms": 0.375, "formation_energy_eV_per_atom": -2.298, "structure_is_from": "Alexandria"}], "energy_above_that_mixture_meV_per_atom": 32}, "notes_on_the_results": {"notes": ["Through its 7 Br, Ca shares edges with 6 Ca, and a corner with 1 Ca. That count leaves out Rb.", "The CaBr₂ in the mixture lies 7 meV per atom below a measured form, which is in space group Pnnm (COD 4031227).", "No moments survive from a start with parallel spins.", "The band gap is indirect, from Γ to the zone-boundary point k = (0, 0, 1). The least direct gap lies at Γ. Here k is in the reciprocal axes of the conventional cell."], "on_the_method": {"known_error": "On compounds with a large volume per atom in our tests, it missed measured formation enthalpies by 0.06 eV per atom and volumes by 1.7% on average. Its competing phases and elements may have used any of our builds. Put on one zero, their energies agreed within 0.13 meV per atom in nine of ten, but about one magnetic run in fifty ended in another state."}}, "run_times": {"relaxation_and_ground_state": ["The learned potential PET-MAD, first guess at the structure, which DFT may not use (8 atoms): 13 s on 4 vCPUs (AMD EPYC).", "r²SCAN+rVV10 single point, 2 runs (8 atoms): 11 s (160 k-points) and 12 s (45 k-points, spin-polarised) on 4 vCPUs (Intel Xeon).", "r²SCAN+rVV10 relaxation (8 atoms, 45 k-points, 5 steps): 16 s on 4 vCPUs (Intel Xeon).", "r²SCAN+rVV10 single point with band energies, 2 runs (8 atoms, 48 k-points): 12 s (bands at 15 k-points) and 19 s (bands at 63 k-points) on 4 vCPUs (Intel Xeon).", "Together these used 5.5 vCPU-minutes."]}}